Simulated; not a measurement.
{"formula": "Ag5IO6", "space_group": "R-3c", "property": "relaxed structure and ground state", "method": {"name": "LDA", "program": "dft", "in_general": "The crystal is relaxed with density functional theory in a plane-wave PAW code, using LDA, the local density approximation, with spin. DFT starts from a learned potential's guess (PET-MAD or PET-OMat) where that lies near the starting structure, and from the starting structure too where the guess goes far. A few collinear magnetic orders are tried wherever a moment survives, and the relaxation keeps the starting symmetry unless such an order lowers it. All this is at 0 K, for perfectly ordered crystals, without zero-point energy, spin–orbit coupling, a Hubbard U or long-range dispersion forces.", "caveats": ["Its PAW files were made for PBE, and in tests two programs' LDA formation energies typically differed by 0.01 eV per atom, and by 0.02 in oxides."]}, "structure": {"cell": {"a": 5.74, "c": 32.272}, "sites": [["Ag", "12c", 0, 0, 0.1448], ["Ag", "18e", 0.2915, 0, 0.25], ["I", "6b", 0, 0, 0], ["O", "36f", 0.0612, 0.3005, 0.4664]], "relaxed_in": "LDA", "starting_structure": "a measured one from the Crystallography Open Database", "before_relaxation": {"space_group": "R-3c", "cell": {"a": 5.937, "c": 32.147}, "sites": [["Ag", "12c", 0, 0, 0.1555], ["Ag", "18e", 0.3046, 0, 0.25], ["I", "6b", 0, 0, 0], ["O", "36f", 0.033, 0.2779, 0.4659]]}}, "values": {"volume_Å3_per_atom": 12.79, "density_g_per_cm3": 8.25, "formation_energy_eV_per_atom": -0.331, "band_gap_eV": 0.1, "least_direct_gap_eV": 0.15, "magnetic_order": "none"}, "measured": ["Measured at an unlisted temperature: a = 5.937 Å and c = 32.147 Å (Kovalevskiy and Jansen, Zeitschrift für anorganische und allgemeine Chemie, 2006; COD 1509923). The relaxed volume is 6.2% smaller. In the measured cell, the relaxed fractional coordinates put the farthest atom 0.34 Å from its measured place."], "notes_on_the_results": {"notes": ["Relaxed Ag₅IO₆: space group R-3c, 24 atoms in the primitive cell, 12.79 Å³ per atom, 8.25 g/cm³", "Neighbours: Ag1 has 6 O (3 at 2.39 and 3 at 2.60 Å) and 3 Ag at 2.85 Å. Ag2 has 6 O (2 at 2.13, 2 at 2.69 and 2 at 2.79 Å, the nearest two 161° apart) and 4 Ag (2 at 2.85 and 2 at 2.90 Å). I has 6 O at 1.91 Å [IO₆ octahedron]. O has 1 I at 1.91 Å and 5 Ag (1 at 2.13 and 4 at 2.39 to 2.79 Å).", "DFT ends in this structure both from the starting structure and from a learned potential's guess.", "Formation energy: −0.331 eV per atom, from fcc Ag (space group Fm-3m), solid I₂ (space group Cmce) and O₂ molecules.", "Magnetism: no moments. No lower state came from starting with parallel or opposed spins.", "Band gap (LDA): 0.10 eV, indirect, from a point near k = (0, 0.37, 0.33) to Γ. The least direct gap is 0.15 eV, at Γ. Here k is in the reciprocal axes of the conventional cell."]}, "run_times": {"this_calculation": ["LDA single point, 8 runs (24 atoms): from 6 s (49 k-points, light settings) to 49 s (32 k-points, spin-polarised) on 4 vCPUs, summing to 4.0 min.", "LDA relaxation (24 atoms, 196 k-points, 6 steps): 10 s on 16 vCPUs (AMD EPYC).", "LDA relaxation (24 atoms, 49 k-points, 6 steps): 16 s on 4 vCPUs (AMD EPYC).", "LDA single point with band energies (24 atoms, 100 k-points, bands at 51 k-points): 14 s on 16 vCPUs (Intel Xeon).", "LDA single point with band energies (24 atoms, 100 k-points, bands at 14 k-points): 43 s on 4 vCPUs (Intel Xeon).", "Together these used 26 vCPU-minutes."]}}